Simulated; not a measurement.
{"formula": "LiMgIn2Br5", "space_group": "Cmc2_1", "property": "electric field gradients and quadrupole couplings", "method": {"name": "r²SCAN+rVV10", "program": "dft", "known_error": "In our tests on 74 crystals, 83 quadrupole couplings of various elements lay typically 10% from the measured ones, and within 25% four times in five, though small ones can be far off."}, "notes": ["The gradients are for atoms at rest. Vzz is the tensor's principal value of largest size. A coupling is the size of eQVzz/h, for the isotope's tabulated quadrupole moment Q (Stone, IAEA, INDC(NDS)-0833, 2021). A site's number counts its element's sites in the structure's order.", "Spin–orbit coupling is left out, which can move the gradients at and beside In. In our tests it moved some heavy elements' by next to nothing, and Bi's in Bi₂Se₃ by over half.", "The remaining notes are on the crystal's structure and ground state.", "The gap of a halide in r²SCAN+rVV10 is typically 25 to 35% too narrow, by our tests."], "caution": "Some of these results are doubtful; see the notes after them.", "structure": {"cell": {"a": 4.02, "b": 18.535, "c": 13.847}, "sites": [["Li", "4a", 0, 0.0575, 0], ["Mg", "4a", 0, 0.2921, 0.4224], ["In", "4a", 0, 0.3696, 0.1323], ["In", "4a", 0, 0.3955, 0.7702], ["Br", "4a", 0, 0.0039, 0.6568], ["Br", "4a", 0, 0.1488, 0.4438], ["Br", "4a", 0, 0.1911, 0.0539], ["Br", "4a", 0, 0.219, 0.7934], ["Br", "4a", 0, 0.4384, 0.3952]], "relaxed_in": "r²SCAN+rVV10", "starting_structure": "a calculated one from the Alexandria database"}, "values": {"sites": {"Li": {"Vzz_1e21_V_per_m2": 0.081, "asymmetry": 0.6, "isotope": "7Li", "quadrupole_coupling_size_MHz": 0.079, "highest_NQR_line_MHz": 0.042}, "Mg": {"Vzz_1e21_V_per_m2": 0.3, "asymmetry": 0.04, "isotope": "25Mg", "quadrupole_coupling_size_MHz": 1.47, "highest_NQR_line_MHz": 0.44}, "In1": {"Vzz_1e21_V_per_m2": 3.01, "asymmetry": 0.43, "isotope": "115In", "quadrupole_coupling_size_MHz": 56.1, "highest_NQR_line_MHz": 9.21}, "In2": {"Vzz_1e21_V_per_m2": -4.21, "asymmetry": 0.92, "isotope": "115In", "quadrupole_coupling_size_MHz": 78.5, "highest_NQR_line_MHz": 12.2}, "Br1": {"Vzz_1e21_V_per_m2": 4.64, "asymmetry": 0.79, "Vzz_axis": "at 85° to its shortest bond (to Li)", "isotope": "79Br", "quadrupole_coupling_size_MHz": 34.6, "highest_NQR_line_MHz": 19.0}, "Br2": {"Vzz_1e21_V_per_m2": -6.08, "asymmetry": 0.76, "Vzz_axis": "along a", "isotope": "79Br", "quadrupole_coupling_size_MHz": 45.4, "highest_NQR_line_MHz": 24.8}, "Br3": {"Vzz_1e21_V_per_m2": 6.67, "asymmetry": 0.94, "Vzz_axis": "along a", "isotope": "79Br", "quadrupole_coupling_size_MHz": 49.8, "highest_NQR_line_MHz": 28.3}, "Br4": {"Vzz_1e21_V_per_m2": -9.28, "asymmetry": 0.82, "Vzz_axis": "along b", "isotope": "79Br", "quadrupole_coupling_size_MHz": 69.2, "highest_NQR_line_MHz": 38.3}, "Br5": {"Vzz_1e21_V_per_m2": 9.58, "asymmetry": 0.05, "Vzz_axis": "towards a neighbouring Mg", "isotope": "79Br", "quadrupole_coupling_size_MHz": 71.5, "highest_NQR_line_MHz": 35.8}}}, "ground_state": {"method": "r²SCAN+rVV10", "program": "dft", "energy_above_hull_meV_per_atom": 35, "magnetic_order": "none"}, "notes_on_the_results": {"notes": ["By Löwdin's projections, Br3's p orbital along the axis of Vzz holds 1.87 electrons, and the two across it 1.89 each on average; Br4's p orbital along the axis of Vzz holds 1.87 electrons, and the two across it 1.85 each on average; Br5's p orbital along the axis of Vzz holds 1.85 electrons, and the two across it 1.91 each on average. These counts move charge from anions to cations, so they compare only between sites with like neighbours, and to about 0.03 electron. In our tests an imbalance of under 0.2 electron followed the gradient poorly.", "Where the asymmetry is near 1, Vzz's sign and axis say little."]}, "run_times": {"this_property": ["r²SCAN+rVV10 single point with electric field gradients (18 atoms, 80 k-points): 23 s on 16 vCPUs (Intel Xeon).", "r²SCAN+rVV10 single point (18 atoms, 80 k-points): 28 s on 16 vCPUs (Intel Xeon).", "Together these used 14 vCPU-minutes."]}}